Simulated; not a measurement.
{"formula": "ErCrO4", "space_group": "I4_1/a", "property": "band gap and magnetic moments under pressure", "method": {"name": "r²SCAN+U (U = 1 eV on Cr), from cells of slightly less and more volume with the shape and atoms relaxed, at 0 K", "program": "our DFT code", "known_error": "In our tests of r²SCAN on nine mostly stiff crystals without moments, the gap's dE/d ln V was on average 1.0 eV from the measured one and its dE/dP 7 meV per GPa, though a soft crystal's error per GPa can be many times that, and those tests say nothing of a magnet's slopes; none of those tests used our PAW files with 4f in the core."}, "notes": ["With 4f held in the core, the band edges are those of the other electrons, and the real crystal may have a 4f level between them.", "The remaining notes are on the crystal's structure and ground state.", "A real form can lie above another if it is made at high pressure or temperature. DFT can also misrank two forms, as r²SCAN puts rutile above anatase, and hcp Co above bcc.", "Er is calculated as trivalent, with its 4f electrons held in the core, so their moment and levels are left out. Its PAW file is pslibrary's, regenerated with an added f projector that was set by agreement with VASP.", "r²SCAN+U can choose the wrong magnetic order, or give one to a crystal that really has none."], "caution": "Some of these results are doubtful; see the notes after them.", "structure": {"origin_choice": 2, "cell": {"a": 4.963, "c": 11.11}, "sites": [["Er", "4a", 0, 0.25, 0.125], ["Cr", "4b", 0, 0.25, 0.625], ["O", "16f", 0.1458, 0.0085, 0.297]], "relaxed_in": "r²SCAN+U (U = 1 eV on Cr)", "starting_structure": "a calculated one from the Materials Project"}, "values": {"gap_slope_with_pressure_meV_per_GPa": -2.3, "gap_slope_with_log_volume_eV": 0.38, "least_direct_gap_slope_with_log_volume_eV": 0.33, "log_moment_slope_with_log_volume": 0.32, "hydrostatic_bulk_modulus_GPa": 165}, "ground_state": {"method": "r²SCAN+U", "program": "our DFT code", "energy_above_hull_meV_per_atom": 10, "band_gap_eV": 0.51, "magnetic_order_without_4f_moments": "antiferromagnetic", "kind_of_order_is_decided_in_this_method": false}, "notes_on_the_results": {"notes": ["With 2% less and more volume (steps of 0.02 in ln V), and the shape and atoms relaxed, in the same magnetic order, the pressure changes by +3.47 and −3.14 GPa, which is a bulk modulus of 165 GPa. Each 1% of volume changes a by 0.27% and c by 0.45%.", "The r²SCAN+U gap changes by −8 meV when squeezed and by +7 meV when stretched, so dE/d ln V is 0.38 eV and dE/dP is −2.3 meV per GPa.", "The least direct gap changes by −7 meV when squeezed and by +6 meV when stretched, so its dE/d ln V is 0.33 eV and its dE/dP is −2.0 meV per GPa.", "The integral of the spin density's size, which is 0.21 μB per atom, changes by −0.65% when squeezed and by +0.64% when stretched, so d ln m/d ln V is 0.32.", "A slope of under 1 eV in the volume is within the method's error, so even its sign is unsure.", "The remaining notes are on the crystal's structure and ground state.", "The crystal lies 10 meV per atom above another structure of this formula, one from the Materials Project in space group I4_1/amd.", "The magnetic order is undecided, since the lowest states are too close to rank with confidence.", "The gap depends on the order: in r²SCAN+U and on the same k-points, another state, with a net moment of 1.0 μB per formula unit, has a gap that is 0.31 eV narrower.", "In our tests on oxides of tetravalent or pentavalent Cr, so narrow a gap in r²SCAN with a U was typically a quarter of HSE06's. So it may be several times too narrow, though the only one that we could set against measurement was too wide."]}, "run_times": {"this_property": ["Our DFT code, r²SCAN+U relaxation in a fixed cell, 5 runs (12 atoms, 288 k-points, spin-polarised): from 19 s to 25 s (both of those: 3 steps) on 16 vCPUs (AMD EPYC), summing to 1.9 min.", "Our DFT code, r²SCAN+U single point with band energies, 3 runs (12 atoms, 288 k-points, spin-polarised): from 13 s to 15 s (both of those: bands at 25 k-points) on 16 vCPUs, summing to 42 s.", "Together these used 41 vCPU-minutes."]}}